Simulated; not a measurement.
{"material": "amorphous Y₀.₇Al₀.₃O₁.₀₉N₀.₂₇ on GaSb", "family": "amorphous insulators on silicon, germanium and other cubic channels", "design": {"channel": "GaSb", "host": "Y", "guest": "Al", "share": 0.3, "nitrogen": 0.2}, "what": "one periodic stack of amorphous Y₀.₇Al₀.₃O₁.₀₉N₀.₂₇ and GaSb(001), with two interfaces", "formula": "Al21Ga48Y48N21O84Sb40", "method": "A stack is periodic, with two abrupt interfaces on GaSb(001), and has no native oxide, interlayer, hydrogen or fixed charge. Both of the channel's faces end in Ga. The insulator has just enough extra anions to take the electrons of the faces' cut bonds. The insulator was melted and quenched between the faces by the learned potential PET-MAD, with every mass set to 25 u, under restraints that keep the channel whole, its back bonds free of anions, the anions apart and the film unpolarised. Then r²SCAN relaxed it for up to about eight steps at one k-point, with the channel's inner planes held, and lined up the two sides by the potentials at their atoms. The insulator's edges are medians over 6 cells of the glass alone, which PET-MAD quenched and r²SCAN relaxed. They are from PBE0 with 1/ε∞ of exact exchange, in one snapshot of PET-MAD's zero-point and 300 K vibrations. The channel's edges are HSE06's at r²SCAN's lattice, with the valence edge raised as spin–orbit coupling raises r²SCAN's. The code is our DFT code, but for the channel's lattice and spin–orbit shift and the glass's ε∞, which are VASP's.", "check_against_measurements": {"summary": "This method failed its check, against internal photoemission from one group on 12 channels and photoemission from seven groups on silicon. Between channels, a change in the insulator's conduction edge over the channel's valence edge was 0.68 eV off (root mean square), where 0.5 was allowed and predicting no change gives 0.70. A change of insulator was 0.69 eV off for electrons, against 0.64, and 0.87 for holes, against 0.92. Without silica, both were about twice as far off as predicting no change. Against internal photoemission, the conduction edges of insulators other than silica lay 0.5 eV too low on silicon, on average, and 0.5 eV too high on germanium. Barriers for holes were 0.7 eV too high on average, and Al₂O₃'s and HfO₂'s on silicon 0.9 to 2.3 eV too high. Nine of the alloy channels weren't compared, SiGe among them. The channel's gap, which the barrier for electrons subtracts, is unchecked, as are the density, the permittivity and the bonds.", "properties": {}}, "caveats": ["The potential feels no long-range field, and it sets where the ions near the interface end up, and so the interface's dipole. Melting eight pairs again in r²SCAN moved their mean barriers by up to 0.7 eV, and the standard errors leave that out.", "A stack has a gap if r²SCAN gives it over 0.3 eV at its one k-point. The others are averaged in, and the mean is unsound if they are the majority.", "By our own rule, a cell is partly crystallised if its cations' strongest Bragg peak is over half a perfect crystal's. Glassy ones have 0.15 to 0.4 of it, and some lie between.", "The hybrid's gaps of these glasses can miss those of real films by about 2 eV either way. Silica's is 9.9 eV against a measured 8.9 (Afanas'ev and Stesmans, 2000)."], "this_stack": {"electron_barrier_ev": 2.141, "hole_barrier_ev": 1.803, "r2scan_gap_at_one_k_point_ev": 0.884}, "mean_of_all_stacks": {"electron_barrier_ev": 1.93, "hole_barrier_ev": 2.015, "percent_with_a_gap": 100.0}, "partly_crystallised": false, "strongest_bragg_peak_of_the_cations": 0.204, "mean_atom_of_the_channel_faces": {"bonds_to_insulator_anions": 1.938, "bonds_to_insulator_cations": 0.0, "bonds_along_the_face": 0.0, "share_with_under_four_bonds": 0.188}, "largest_force_left_ev_angstrom": 0.098, "quench_ps": 13.8, "structure_from_learned_potential": {"lattice_angstrom": [[12.272, 0.0, 0.0], [0.0, 12.272, 0.0], [0.0, 0.0, 33.916]], "sites_fractional": [["Ga", 0.971, 0.9626, 0.4657], ["Ga", 0.2873, 0.2765, 0.4514], ["Ga", 0.0081, 0.4844, 0.4644], ["Ga", 0.2882, 0.7857, 0.4504], ["Ga", 0.4789, 0.9705, 0.4343], ["Ga", 0.7864, 0.2831, 0.452], ["Ga", 0.4323, 0.4933, 0.4779], ["Ga", 0.7621, 0.7806, 0.4466], ["Sb", 0.127, 0.3772, 0.4073], ["Sb", 0.3841, 0.1388, 0.4034], ["Sb", 0.1252, 0.8864, 0.4106], ["Sb", 0.3802, 0.6195, 0.4115], ["Sb", 0.6274, 0.3948, 0.4152], ["Sb", 0.8832, 0.1213, 0.41], ["Sb", 0.6358, 0.8781, 0.3974], ["Sb", 0.8856, 0.6218, 0.413], ["Ga", 0.0011, 0.249, 0.3625], ["Ga", 0.2494, 0.0035, 0.3619], ["Ga", 0.008, 0.753, 0.3642], ["Ga", 0.2529, 0.5033, 0.3629], ["Ga", 0.5176, 0.2632, 0.3627], ["Ga", 0.7615, 0.0132, 0.3593], ["Ga", 0.4977, 0.7425, 0.3613], ["Ga", 0.7531, 0.5039, 0.3644], ["Sb", 0.125, 0.125, 0.3166], ["Sb", 0.375, 0.375, 0.3166], ["Sb", 0.125, 0.625, 0.3166], ["Sb", 0.375, 0.875, 0.3166], ["Sb", 0.625, 0.125, 0.3166], ["Sb", 0.875, 0.375, 0.3166], ["Sb", 0.625, 0.625, 0.3166], ["Sb", 0.875, 0.875, 0.3166], ["Ga", 0.0, 0.0, 0.2714], ["Ga", 0.25, 0.25, 0.2714], ["Ga", 0.0, 0.5, 0.2714], ["Ga", 0.25, 0.75, 0.2714], ["Ga", 0.5, 0.0, 0.2714], ["Ga", 0.75, 0.25, 0.2714], ["Ga", 0.5, 0.5, 0.2714], ["Ga", 0.75, 0.75, 0.2714], ["Sb", 0.125, 0.375, 0.2261], ["Sb", 0.375, 0.125, 0.2261], ["Sb", 0.125, 0.875, 0.2261], ["Sb", 0.375, 0.625, 0.2261], ["Sb", 0.625, 0.375, 0.2261], ["Sb", 0.875, 0.125, 0.2261], ["Sb", 0.625, 0.875, 0.2261], ["Sb", 0.875, 0.625, 0.2261], ["Ga", 0.0, 0.25, 0.1809], ["Ga", 0.25, 0.0, 0.1809], ["Ga", 0.0, 0.75, 0.1809], ["Ga", 0.25, 0.5, 0.1809], ["Ga", 0.5, 0.25, 0.1809], ["Ga", 0.75, 0.0, 0.1809], ["Ga", 0.5, 0.75, 0.1809], ["Ga", 0.75, 0.5, 0.1809], ["Sb", 0.125, 0.125, 0.1357], ["Sb", 0.375, 0.375, 0.1357], ["Sb", 0.125, 0.625, 0.1357], ["Sb", 0.375, 0.875, 0.1357], ["Sb", 0.625, 0.125, 0.1357], ["Sb", 0.875, 0.375, 0.1357], ["Sb", 0.625, 0.625, 0.1357], ["Sb", 0.875, 0.875, 0.1357], ["Ga", 0.0026, 0.9988, 0.0902], ["Ga", 0.242, 0.2588, 0.0909], ["Ga", 0.9942, 0.505, 0.0913], ["Ga", 0.2479, 0.7519, 0.0894], ["Ga", 0.4876, 0.0156, 0.0921], ["Ga", 0.7427, 0.2553, 0.0889], ["Ga", 0.4989, 0.4994, 0.0857], ["Ga", 0.7509, 0.7481, 0.0923], ["Sb", 0.1178, 0.3881, 0.0444], ["Sb", 0.369, 0.1468, 0.0447], ["Sb", 0.1216, 0.8739, 0.0428], ["Sb", 0.3658, 0.6321, 0.039], ["Sb", 0.6171, 0.3693, 0.0352], ["Sb", 0.8857, 0.1382, 0.0466], ["Sb", 0.6163, 0.878, 0.054], ["Sb", 0.8716, 0.6282, 0.0452], ["Ga", 0.9743, 0.2904, 0.9979], ["Ga", 0.2642, 0.9957, 0.0038], ["Ga", 0.0012, 0.7406, 0.997], ["Ga", 0.1963, 0.5457, 0.9972], ["Ga", 0.4666, 0.2675, 0.9831], ["Ga", 0.7351, 0.0191, 0.0173], ["Ga", 0.4726, 0.7947, 0.0036], ["Ga", 0.7746, 0.4843, 0.9981], ["O", 0.432, 0.8905, 0.9022], ["O", 0.2539, 0.3119, 0.8085], ["O", 0.4689, 0.1913, 0.555], ["O", 0.0684, 0.4942, 0.6048], ["O", 0.9635, 0.2368, 0.8156], ["Y", 0.588, 0.4922, 0.6845], ["O", 0.9304, 0.6094, 0.8909], ["O", 0.8683, 0.8207, 0.8718], ["O", 0.9739, 0.048, 0.7355], ["O", 0.0784, 0.918, 0.8864], ["Y", 0.7376, 0.7284, 0.6466], ["N", 0.5323, 0.548, 0.5146], ["O", 0.6247, 0.0636, 0.8957], ["O", 0.5636, 0.1191, 0.6412], ["O", 0.2817, 0.737, 0.5023], ["O", 0.6256, 0.4753, 0.7924], ["O", 0.9133, 0.3572, 0.4753], ["O", 0.6955, 0.2441, 0.7516], ["O", 0.2319, 0.3721, 0.7271], ["Y", 0.7863, 0.8158, 0.5368], ["Al", 0.312, 0.3972, 0.9251], ["Y", 0.5515, 0.2356, 0.8886], ["O", 0.4816, 0.1621, 0.8361], ["Al", 0.0219, 0.563, 0.6476], ["N", 0.9442, 0.5714, 0.7813], ["O", 0.7111, 0.4993, 0.6329], ["Al", 0.7129, 0.3669, 0.6027], ["Al", 0.6792, 0.4843, 0.8406], ["O", 0.5604, 0.3223, 0.6746], ["Al", 0.2933, 0.138, 0.9277], ["O", 0.3533, 0.5746, 0.6501], ["Y", 0.5859, 0.3199, 0.5328], ["Y", 0.5714, 0.5166, 0.9216], ["Y", 0.7842, 0.4047, 0.763], ["N", 0.3499, 0.1507, 0.7599], ["Al", 0.8331, 0.4578, 0.6646], ["Y", 0.6514, 0.8937, 0.7568], ["O", 0.1314, 0.0658, 0.8112], ["O", 0.5669, 0.8054, 0.9603], ["N", 0.02, 0.3935, 0.8931], ["Al", 0.4882, 0.4728, 0.7768], ["Y", 0.1024, 0.7287, 0.516], ["O", 0.7147, 0.2333, 0.4971], ["Y", 0.1256, 0.3253, 0.5982], ["Y", 0.8126, 0.7142, 0.92], ["O", 0.6705, 0.7314, 0.4881], ["Y", 0.8619, 0.6708, 0.8294], ["O", 0.7323, 0.7901, 0.8063], ["N", 0.4927, 0.7687, 0.8211], ["Al", 0.9813, 0.8867, 0.8501], ["O", 0.957, 0.8417, 0.5606], ["O", 0.6001, 0.4063, 0.8742], ["Y", 0.9989, 0.4075, 0.8272], ["N", 0.9728, 0.486, 0.6885], ["O", 0.3905, 0.9184, 0.9894], ["N", 0.4433, 0.722, 0.5846], ["O", 0.8761, 0.3881, 0.9759], ["O", 0.2358, 0.9309, 0.7384], ["O", 0.5638, 0.6522, 0.6518], ["O", 0.3449, 0.9553, 0.8189], ["Y", 0.8439, 0.4066, 0.9093], ["O", 0.1408, 0.9123, 0.6366], ["Y", 0.8761, 0.9431, 0.6973], ["Y", 0.5006, 0.9655, 0.8462], ["Y", 0.2895, 0.1308, 0.8241], ["O", 0.6847, 0.2309, 0.5779], ["O", 0.3333, 0.4507, 0.8781], ["O", 0.3564, 0.8106, 0.6556], ["O", 0.4771, 0.6534, 0.9064], ["Al", 0.2024, 0.4281, 0.521], ["Y", 0.4835, 0.9627, 0.6637], ["O", 0.5508, 0.3885, 0.5952], ["N", 0.8995, 0.6341, 0.6287], ["N", 0.6346, 0.8966, 0.6274], ["Y", 0.5343, 0.1683, 0.774], ["N", 0.4804, 0.9506, 0.7342], ["O", 0.7569, 0.5041, 0.7093], ["O", 0.0224, 0.2134, 0.9554], ["Y", 0.6978, 0.191, 0.6808], ["N", 0.0939, 0.5348, 0.5062], ["O", 0.9102, 0.2954, 0.7422], ["O", 0.8582, 0.6477, 0.5246], ["Al", 0.3439, 0.0308, 0.7299], ["N", 0.8254, 0.0815, 0.6516], ["Y", 0.5133, 0.9984, 0.9492], ["O", 0.2526, 0.7588, 0.8209], ["Al", 0.7698, 0.9725, 0.6203], ["O", 0.8592, 0.8653, 0.6358], ["O", 0.6744, 0.0677, 0.972], ["Y", 0.0114, 0.7863, 0.6176], ["Al", 0.0177, 0.1192, 0.8369], ["O", 0.7439, 0.0256, 0.7297], ["N", 0.1348, 0.2942, 0.5348], ["O", 0.0784, 0.9038, 0.4992], ["N", 0.7346, 0.4518, 0.5534], ["O", 0.2238, 0.4852, 0.9488], ["O", 0.2628, 0.4527, 0.5678], ["Y", 0.7178, 0.5573, 0.4972], ["Y", 0.2502, 0.8804, 0.8737], ["O", 0.2061, 0.0544, 0.9579], ["O", 0.4226, 0.9806, 0.5999], ["N", 0.3314, 0.3828, 0.4892], ["Y", 0.4788, 0.7458, 0.512], ["Al", 0.431, 0.6947, 0.6396], ["N", 0.8203, 0.3182, 0.6409], ["O", 0.7729, 0.7804, 0.71], ["Y", 0.2881, 0.1768, 0.5422], ["Al", 0.6293, 0.7367, 0.8386], ["Y", 0.9079, 0.6493, 0.7235], ["Y", 0.7619, 0.9625, 0.8564], ["Y", 0.2897, 0.8725, 0.5939], ["Y", 0.0379, 0.0003, 0.553], ["O", 0.0148, 0.8091, 0.7179], ["O", 0.021, 0.7963, 0.812], ["N", 0.4403, 0.1664, 0.9419], ["Y", 0.8178, 0.1604, 0.5443], ["O", 0.1563, 0.5173, 0.832], ["Al", 0.2777, 0.4367, 0.8307], ["Y", 0.0521, 0.3291, 0.7078], ["Y", 0.4601, 0.2582, 0.6259], ["O", 0.726, 0.2553, 0.9165], ["O", 0.8136, 0.4255, 0.8362], ["O", 0.2047, 0.0342, 0.5712], ["N", 0.6954, 0.6179, 0.8628], ["N", 0.2419, 0.6829, 0.74], ["Al", 0.316, 0.2938, 0.7596], ["O", 0.0653, 0.1511, 0.8849], ["O", 0.7362, 0.5412, 0.9473], ["O", 0.7644, 0.0005, 0.5674], ["Al", 0.9186, 0.1927, 0.6346], ["Y", 0.0718, 0.9438, 0.77], ["O", 0.2302, 0.7027, 0.8942], ["Al", 0.5256, 0.7847, 0.9114], ["O", 0.3309, 0.063, 0.6783], ["O", 0.2237, 0.1607, 0.4801], ["Y", 0.3654, 0.6478, 0.8546], ["O", 0.3002, 0.064, 0.8845], ["O", 0.0891, 0.6341, 0.9742], ["O", 0.9165, 0.8043, 0.96], ["Y", 0.5798, 0.562, 0.5832], ["Y", 0.128, 0.659, 0.7915], ["O", 0.8478, 0.0412, 0.9134], ["Y", 0.8547, 0.1375, 0.7698], ["O", 0.28, 0.2306, 0.6088], ["Y", 0.2336, 0.5917, 0.6006], ["Y", 0.0563, 0.2279, 0.4836], ["Y", 0.1928, 0.0937, 0.6411], ["O", 0.1621, 0.7413, 0.5755], ["Y", 0.1076, 0.5801, 0.9077], ["Al", 0.0844, 0.2727, 0.9126], ["O", 0.9593, 0.1602, 0.5837], ["Y", 0.5705, 0.0497, 0.5762], ["O", 0.6808, 0.715, 0.5795], ["O", 0.6429, 0.0133, 0.8074], ["O", 0.8463, 0.8782, 0.4767], ["O", 0.4541, 0.3375, 0.7668], ["Y", 0.0208, 0.0338, 0.9311], ["Y", 0.8976, 0.5363, 0.57], ["Al", 0.5702, 0.8132, 0.5883], ["O", 0.127, 0.6615, 0.6531], ["O", 0.57, 0.8828, 0.5421], ["O", 0.4449, 0.3919, 0.9477], ["O", 0.4721, 0.5381, 0.7307], ["N", 0.0619, 0.2237, 0.6536], ["Al", 0.7356, 0.1165, 0.9273], ["O", 0.4162, 0.8675, 0.4648], ["O", 0.3764, 0.5186, 0.8058], ["Y", 0.3028, 0.5377, 0.7121], ["N", 0.919, 0.0085, 0.825], ["Y", 0.3646, 0.8171, 0.775], ["Y", 0.1897, 0.8002, 0.6934], ["O", 0.6387, 0.8301, 0.8825], ["O", 0.9557, 0.0881, 0.5034], ["O", 0.2334, 0.2725, 0.9212]]}, "structure_after_r2scan": {"lattice_angstrom": [[12.272, 0.0, 0.0], [0.0, 12.272, 0.0], [0.0, 0.0, 33.916]], "sites_fractional": [["Ga", 0.9689, 0.9526, 0.4643], ["Ga", 0.2773, 0.2652, 0.4499], ["Ga", 0.0016, 0.4778, 0.4626], ["Ga", 0.2841, 0.7823, 0.4494], ["Ga", 0.4791, 0.9663, 0.4346], ["Ga", 0.7831, 0.2745, 0.4515], ["Ga", 0.4186, 0.4838, 0.4811], ["Ga", 0.7576, 0.7713, 0.4467], ["Sb", 0.1234, 0.3723, 0.4063], ["Sb", 0.3845, 0.1347, 0.4033], ["Sb", 0.1253, 0.882, 0.4097], ["Sb", 0.3767, 0.6155, 0.412], ["Sb", 0.6309, 0.3915, 0.4141], ["Sb", 0.8817, 0.1159, 0.4097], ["Sb", 0.6347, 0.8737, 0.3972], ["Sb", 0.8838, 0.6193, 0.4122], ["Ga", 0.9976, 0.2459, 0.3623], ["Ga", 0.2486, 0.002, 0.3619], ["Ga", 0.0057, 0.7505, 0.3639], ["Ga", 0.2509, 0.5015, 0.363], ["Ga", 0.5178, 0.2623, 0.363], ["Ga", 0.7588, 0.0111, 0.3593], ["Ga", 0.4939, 0.7384, 0.3619], ["Ga", 0.7535, 0.5028, 0.3638], ["Sb", 0.125, 0.125, 0.3166], ["Sb", 0.375, 0.375, 0.3166], ["Sb", 0.125, 0.625, 0.3166], ["Sb", 0.375, 0.875, 0.3166], ["Sb", 0.625, 0.125, 0.3166], ["Sb", 0.875, 0.375, 0.3166], ["Sb", 0.625, 0.625, 0.3166], ["Sb", 0.875, 0.875, 0.3166], ["Ga", 0.0, 0.0, 0.2714], ["Ga", 0.25, 0.25, 0.2714], ["Ga", 0.0, 0.5, 0.2714], ["Ga", 0.25, 0.75, 0.2714], ["Ga", 0.5, 0.0, 0.2714], ["Ga", 0.75, 0.25, 0.2714], ["Ga", 0.5, 0.5, 0.2714], ["Ga", 0.75, 0.75, 0.2714], ["Sb", 0.125, 0.375, 0.2261], ["Sb", 0.375, 0.125, 0.2261], ["Sb", 0.125, 0.875, 0.2261], ["Sb", 0.375, 0.625, 0.2261], ["Sb", 0.625, 0.375, 0.2261], ["Sb", 0.875, 0.125, 0.2261], ["Sb", 0.625, 0.875, 0.2261], ["Sb", 0.875, 0.625, 0.2261], ["Ga", 0.0, 0.25, 0.1809], ["Ga", 0.25, 0.0, 0.1809], ["Ga", 0.0, 0.75, 0.1809], ["Ga", 0.25, 0.5, 0.1809], ["Ga", 0.5, 0.25, 0.1809], ["Ga", 0.75, 0.0, 0.1809], ["Ga", 0.5, 0.75, 0.1809], ["Ga", 0.75, 0.5, 0.1809], ["Sb", 0.125, 0.125, 0.1357], ["Sb", 0.375, 0.375, 0.1357], ["Sb", 0.125, 0.625, 0.1357], ["Sb", 0.375, 0.875, 0.1357], ["Sb", 0.625, 0.125, 0.1357], ["Sb", 0.875, 0.375, 0.1357], ["Sb", 0.625, 0.625, 0.1357], ["Sb", 0.875, 0.875, 0.1357], ["Ga", 0.0038, 0.9969, 0.0903], ["Ga", 0.242, 0.2585, 0.0906], ["Ga", 0.9957, 0.502, 0.0911], ["Ga", 0.2485, 0.7493, 0.0893], ["Ga", 0.4902, 0.0133, 0.092], ["Ga", 0.7418, 0.2547, 0.089], ["Ga", 0.4993, 0.4968, 0.0856], ["Ga", 0.7531, 0.7452, 0.0925], ["Sb", 0.114, 0.3804, 0.0436], ["Sb", 0.3644, 0.1384, 0.0449], ["Sb", 0.1164, 0.8655, 0.043], ["Sb", 0.3624, 0.6243, 0.039], ["Sb", 0.6135, 0.3618, 0.0357], ["Sb", 0.8827, 0.1334, 0.0468], ["Sb", 0.6161, 0.8718, 0.0542], ["Sb", 0.8683, 0.6198, 0.0452], ["Ga", 0.9703, 0.2793, 0.9968], ["Ga", 0.2595, 0.9851, 0.0047], ["Ga", 0.9967, 0.7292, 0.9963], ["Ga", 0.1934, 0.536, 0.9968], ["Ga", 0.46, 0.2517, 0.9837], ["Ga", 0.7332, 0.0121, 0.0173], ["Ga", 0.47, 0.7867, 0.0058], ["Ga", 0.7709, 0.4736, 0.9985], ["O", 0.4264, 0.8724, 0.9039], ["O", 0.2395, 0.2961, 0.8105], ["O", 0.4589, 0.1795, 0.5554], ["O", 0.0761, 0.4589, 0.6055], ["O", 0.9496, 0.2242, 0.8101], ["Y", 0.5781, 0.4709, 0.6841], ["O", 0.9208, 0.5891, 0.8927], ["O", 0.8616, 0.8023, 0.8718], ["O", 0.965, 0.0132, 0.7336], ["O", 0.0701, 0.9032, 0.886], ["Y", 0.7461, 0.6835, 0.6402], ["N", 0.5232, 0.5386, 0.5144], ["O", 0.619, 0.0489, 0.8969], ["O", 0.5544, 0.1043, 0.6412], ["O", 0.2775, 0.7326, 0.5011], ["O", 0.6175, 0.4431, 0.7938], ["O", 0.9071, 0.3515, 0.4743], ["O", 0.6787, 0.2014, 0.7523], ["O", 0.2151, 0.3539, 0.7285], ["Y", 0.7896, 0.7947, 0.5362], ["Al", 0.3059, 0.3802, 0.9261], ["Y", 0.5434, 0.2192, 0.8885], ["O", 0.4693, 0.1425, 0.837], ["Al", 0.008, 0.5363, 0.6423], ["N", 0.9518, 0.5487, 0.7844], ["O", 0.7157, 0.4818, 0.6357], ["Al", 0.7091, 0.3517, 0.6013], ["Al", 0.6722, 0.463, 0.8413], ["O", 0.5429, 0.3028, 0.6749], ["Al", 0.288, 0.1212, 0.9282], ["O", 0.3479, 0.558, 0.6525], ["Y", 0.5821, 0.3016, 0.5323], ["Y", 0.5653, 0.499, 0.9223], ["Y", 0.7686, 0.3549, 0.766], ["N", 0.3282, 0.1312, 0.7614], ["Al", 0.8178, 0.4149, 0.6686], ["Y", 0.6307, 0.8686, 0.7637], ["O", 0.1163, 0.0519, 0.809], ["O", 0.5624, 0.7932, 0.962], ["N", 0.0166, 0.3804, 0.893], ["Al", 0.4811, 0.4483, 0.7774], ["Y", 0.101, 0.7179, 0.5167], ["O", 0.7087, 0.2176, 0.495], ["Y", 0.0943, 0.285, 0.5987], ["Y", 0.8043, 0.6989, 0.9206], ["O", 0.6639, 0.7226, 0.4869], ["Y", 0.8567, 0.6504, 0.8298], ["O", 0.7266, 0.7658, 0.807], ["N", 0.4899, 0.7554, 0.8203], ["Al", 0.9722, 0.8719, 0.8499], ["O", 0.9623, 0.8191, 0.5568], ["O", 0.5898, 0.3886, 0.8748], ["Y", 0.996, 0.3924, 0.8266], ["N", 0.9551, 0.4626, 0.6844], ["O", 0.3876, 0.9096, 0.9914], ["N", 0.4359, 0.7075, 0.5854], ["O", 0.8738, 0.38, 0.976], ["O", 0.229, 0.9084, 0.7377], ["O", 0.5608, 0.6285, 0.6487], ["O", 0.3313, 0.9377, 0.8202], ["Y", 0.8418, 0.3995, 0.9086], ["O", 0.1422, 0.889, 0.6365], ["Y", 0.8681, 0.9014, 0.6969], ["Y", 0.486, 0.9515, 0.8484], ["Y", 0.2724, 0.1124, 0.8259], ["O", 0.6779, 0.2117, 0.5754], ["O", 0.3314, 0.4328, 0.8795], ["O", 0.3556, 0.7925, 0.6569], ["O", 0.4729, 0.6373, 0.9074], ["Al", 0.1962, 0.4215, 0.5207], ["Y", 0.4756, 0.9469, 0.6649], ["O", 0.5501, 0.3715, 0.5965], ["N", 0.9072, 0.6123, 0.6132], ["N", 0.6215, 0.8826, 0.6258], ["Y", 0.5142, 0.142, 0.7739], ["N", 0.4697, 0.9414, 0.7367], ["O", 0.7358, 0.4391, 0.712], ["O", 0.0168, 0.2001, 0.9544], ["Y", 0.687, 0.1769, 0.6796], ["N", 0.0791, 0.5233, 0.5075], ["O", 0.8848, 0.2543, 0.7327], ["O", 0.8507, 0.6297, 0.519], ["Al", 0.3315, 0.0133, 0.7306], ["N", 0.8117, 0.0523, 0.6531], ["Y", 0.5109, 0.9844, 0.9503], ["O", 0.2491, 0.7401, 0.8229], ["Al", 0.7599, 0.9465, 0.6199], ["O", 0.8513, 0.8374, 0.6318], ["O", 0.6685, 0.0616, 0.973], ["Y", 0.0105, 0.7645, 0.615], ["Al", 0.0033, 0.1079, 0.8341], ["O", 0.7447, 0.969, 0.7343], ["N", 0.1297, 0.2881, 0.5347], ["O", 0.0765, 0.8927, 0.4975], ["N", 0.7296, 0.4348, 0.552], ["O", 0.2174, 0.4691, 0.9493], ["O", 0.2801, 0.4695, 0.5582], ["Y", 0.7054, 0.545, 0.4966], ["Y", 0.2413, 0.8599, 0.8754], ["O", 0.1996, 0.0395, 0.9585], ["O", 0.4039, 0.9776, 0.6027], ["N", 0.3193, 0.3722, 0.4864], ["Y", 0.4711, 0.7359, 0.5111], ["Al", 0.4278, 0.676, 0.6401], ["N", 0.8047, 0.2866, 0.64], ["O", 0.7912, 0.7212, 0.7017], ["Y", 0.2791, 0.1657, 0.5424], ["Al", 0.6235, 0.717, 0.8402], ["Y", 0.9241, 0.6204, 0.7236], ["Y", 0.7522, 0.9455, 0.8587], ["Y", 0.2886, 0.8522, 0.5944], ["Y", 0.0317, 0.9835, 0.5512], ["O", 0.0152, 0.7849, 0.7195], ["O", 0.0164, 0.7804, 0.813], ["N", 0.4342, 0.1504, 0.9424], ["Y", 0.8079, 0.1373, 0.5426], ["O", 0.155, 0.5035, 0.8357], ["Al", 0.2729, 0.4189, 0.8326], ["Y", 0.0364, 0.3014, 0.7073], ["Y", 0.4484, 0.2411, 0.6255], ["O", 0.7196, 0.244, 0.9163], ["O", 0.8075, 0.4063, 0.8379], ["O", 0.1928, 0.0231, 0.5706], ["N", 0.6879, 0.5967, 0.8633], ["N", 0.2363, 0.6618, 0.7412], ["Al", 0.2991, 0.2748, 0.761], ["O", 0.0555, 0.1397, 0.8821], ["O", 0.7286, 0.531, 0.9488], ["O", 0.7628, 0.9769, 0.5665], ["Al", 0.9036, 0.1623, 0.6361], ["Y", 0.0683, 0.9207, 0.769], ["O", 0.227, 0.6851, 0.8958], ["Al", 0.5206, 0.7682, 0.9136], ["O", 0.324, 0.0477, 0.6795], ["O", 0.2143, 0.1512, 0.4792], ["Y", 0.3613, 0.6297, 0.8556], ["O", 0.2932, 0.044, 0.8858], ["O", 0.0869, 0.6241, 0.9742], ["O", 0.9102, 0.7903, 0.9596], ["Y", 0.5661, 0.5451, 0.5815], ["Y", 0.125, 0.6405, 0.7937], ["O", 0.8405, 0.027, 0.9148], ["Y", 0.8422, 0.0965, 0.7666], ["O", 0.264, 0.2183, 0.6085], ["Y", 0.2287, 0.5689, 0.6023], ["Y", 0.0492, 0.2209, 0.4841], ["Y", 0.1897, 0.07, 0.6409], ["O", 0.1625, 0.7203, 0.5761], ["Y", 0.1018, 0.5618, 0.9075], ["Al", 0.0788, 0.258, 0.9115], ["O", 0.9484, 0.1506, 0.5833], ["Y", 0.5587, 0.0324, 0.5782], ["O", 0.6714, 0.6972, 0.5757], ["O", 0.6312, 0.9906, 0.8106], ["O", 0.8445, 0.8673, 0.4763], ["O", 0.4384, 0.3159, 0.7667], ["Y", 0.0144, 0.0212, 0.9298], ["Y", 0.9089, 0.5104, 0.559], ["Al", 0.5646, 0.7945, 0.5877], ["O", 0.1092, 0.6373, 0.6544], ["O", 0.5494, 0.8715, 0.5432], ["O", 0.4376, 0.3762, 0.9498], ["O", 0.4688, 0.5181, 0.7321], ["N", 0.0476, 0.1905, 0.6553], ["Al", 0.7297, 0.1064, 0.9278], ["O", 0.4126, 0.8624, 0.4632], ["O", 0.3718, 0.4986, 0.8069], ["Y", 0.2985, 0.5159, 0.7145], ["N", 0.9064, 0.9934, 0.8256], ["Y", 0.3548, 0.8006, 0.7761], ["Y", 0.1851, 0.7753, 0.693], ["O", 0.6344, 0.8091, 0.8843], ["O", 0.9525, 0.0772, 0.5028], ["O", 0.2278, 0.2554, 0.921]]}, "definitions": "The barrier for holes is the channel's valence edge less the insulator's, and that for electrons is the insulator's conduction edge less the channel's. By our own rule, the glass's valence edge passes over one filled level for every 20 anions, which in oxides usually puts it 0.2 to 0.7 eV under the highest, and with nitrogen can put it further. Its conduction edge passes over up to as many empty levels that are spread over fewer than ten atoms.", "run_times": ["r²SCAN and HSE06 on the channel's crystal in our DFT code (8 atoms): 64 s on 16 vCPUs (AMD EPYC).", "melt, quench and vibrations of the glass with PET-MAD, 6 runs (104 atoms): 1,314 to 2,002 s each on 4 vCPUs (AMD EPYC, Intel Xeon).", "r²SCAN relaxation of the glass in our DFT code, 6 runs (104 atoms): 103 to 409 s each on 16 vCPUs (AMD EPYC, Intel Xeon).", "levels of the glass in our DFT code, once with HSE06 and twice with dielectric-dependent PBE0, 6 runs (104 atoms): 169 to 601 s each on 16 vCPUs (AMD EPYC, Intel Xeon).", "melt and quench of the insulator on the channel with PET-MAD, 10 runs (262 atoms): 1,198 to 1,635 s each on 16 vCPUs (AMD EPYC).", "r²SCAN relaxation of the stack in our DFT code, 10 runs (262 atoms): 307 to 799 s each on 16 vCPUs (AMD EPYC, Intel Xeon)."]}